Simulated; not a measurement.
{"formula": "AlSnBrCl4", "space_group": "C2/m", "property": "Bader charges", "method": {"name": "r²SCAN+rVV10, with Bader's analysis of the density", "program": "our DFT code", "known_error": "In our tests on over 100 crystals, our DFT code's and VASP's mean charges of an element differed by 0.01 e in the median, and by about 0.3 e at most, in perchlorates, where our DFT code's match a calculation with all the electrons."}, "notes": ["A Bader charge is not an oxidation state: in a salt it's usually smaller, and in an alloy it also counts how the atoms share the space.", "Our own script averages the atoms' charges, and gives any maximum of the density on a bond between two like atoms of a non-metal or metalloid to those atoms.", "The values leave out spin–orbit coupling.", "The remaining notes are on the crystal's structure and ground state.", "The gap of a halide in r²SCAN+rVV10 is typically 25 to 35% too narrow, by our tests."], "structure": {"cell": {"a": 11.639, "b": 9.03, "c": 9.526, "beta": 114.49}, "sites": [["Al", "4i", 0.1404, 0, 0.3371], ["Sn", "4i", 0.4381, 0, 0.7635], ["Br", "4i", 0.3317, 0, 0.9689], ["Cl", "4i", 0.1589, 0, 0.571], ["Cl", "4i", 0.3286, 0, 0.3531], ["Cl", "8j", 0.0284, 0.1843, 0.2075]], "relaxed_in": "r²SCAN+rVV10", "starting_structure": "a calculated one from the Alexandria database"}, "values": {"mean_charges_e": {"Al": 2.46, "Sn": 1.29, "Br": -0.53, "Cl": -0.8}, "mean_basin_volumes_Å3": {"Al": 4.6, "Sn": 24.4, "Br": 38.8, "Cl": 35.5}}, "ground_state": {"method": "r²SCAN+rVV10", "program": "our DFT code", "energy_above_hull_meV_per_atom": 44, "magnetic_order": "none"}, "notes_on_the_results": {"notes": ["The basins leave out 8% of the cell, where the density is under 0.001 electrons per bohr³."]}, "run_times": {"this_property": ["Our DFT code, r²SCAN+rVV10 single point with Bader charges (14 atoms, 100 k-points): 7 s on 16 vCPUs (AMD EPYC)."]}}